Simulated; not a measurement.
{"formula": "C12H12Cu2O4S4", "space_group": "P2_1/c", "property": "orbital make-up of the electronic states", "method": {"name": "r²SCAN+rVV10, with Löwdin's projections of the states", "program": "our DFT code", "known_error": "In our tests on 61 crystals, our DFT code and VASP agreed within 0.05 eV on a centre and 1 point on a share nine times in ten, but another choice of orbitals often changes a share by 10 to 60% of itself, and typically moves a centre by 0.1 eV, or by 0.3 for an early metal's d and 0.7 for a metal's p."}, "notes": ["Our DFT code projects the states on free atoms' orbitals, made orthogonal by Löwdin's method, and our own script averages over energy, so counts and shares are approximate.", "A shell's centre is the mean energy of the middle 80% of its filled states, over all its element's atoms, and its marks are the means around their 10% and 90% points. Its count includes its share of the bonds, so a formally empty shell has one too.", "What a shell has below the lowest energy that is counted, as in the 2s bands of N, O and F, is left out, so its count can be short.", "Energies are from the valence-band top, and states are counted down to −12 eV. A shell may have gaps between its marks, so its centre is a mean and needn't be a level. Weight in a distant band can pull a mark far out, and the centre too.", "The shares of the highest filled and the lowest empty state are means over any states that are degenerate with them. Those within 0.3 eV can differ, since a flatter band nearby can outweigh that state.", "The rest of the states lies in shells that aren't named, such as most elements' outer s, or in no orbital, as between the atoms. Most metals' empty p shells aren't projected on, so their neighbours' counts and shares take in part of that weight.", "The remaining notes are on the crystal's structure and ground state.", "r²SCAN binds monovalent Cu in oxides too weakly against divalent Cu and the metal, by about 0.1 eV for each Cu atom in our test against measurement. So it makes Cu₂O unstable against CuO and Cu, though the real one is stable.", "r²SCAN+rVV10 puts Cu's and Ag's filled d levels too high, so such a compound's gap is typically 0.6 to 1.1 eV too narrow, and can close."], "structure": {"cell": {"a": 6.718, "b": 12.681, "c": 9.897, "beta": 112.32}, "sites": [["Cu", "4e", 0.0333, 0.2007, 0.0874], ["H", "4e", 0.0138, 0.0339, 0.6215], ["H", "4e", 0.0744, 0.6053, 0.1352], ["H", "4e", 0.1944, 0.064, 0.4149], ["H", "4e", 0.2547, 0.7213, 0.7613], ["H", "4e", 0.3555, 0.6153, 0.8859], ["H", "4e", 0.4621, 0.213, 0.6265], ["C", "4e", 0.0278, 0.0436, 0.3501], ["C", "4e", 0.2132, 0.1707, 0.8481], ["C", "4e", 0.2795, 0.5199, 0.4284], ["C", "4e", 0.3602, 0.0817, 0.9282], ["C", "4e", 0.3748, 0.6987, 0.8667], ["C", "4e", 0.4197, 0.602, 0.5003], ["O", "4e", 0.127, 0.2263, 0.9153], ["O", "4e", 0.1926, 0.1824, 0.7169], ["S", "4e", -0.0041, 0.541, 0.3394], ["S", "4e", 0.3256, 0.7322, 0.5116]], "relaxed_in": "r²SCAN+rVV10", "starting_structure": "a measured one from the Crystallography Open Database"}, "values": {"filled_shells": {"Cu 3d": {"electrons_per_atom": 9.7, "centre_eV": -1.03, "lower_mark_eV": -3.2, "upper_mark_eV": -0.2}, "H 1s": {"electrons_per_atom": 0.6, "centre_eV": -6.26, "lower_mark_eV": -7.9, "upper_mark_eV": -3.9}, "C 2p": {"electrons_per_atom": 2.6, "centre_eV": -6.23, "lower_mark_eV": -9.3, "upper_mark_eV": -2.9}, "O 2p": {"electrons_per_atom": 4.7, "centre_eV": -4.86, "lower_mark_eV": -8.6, "upper_mark_eV": -2.0}, "S 3p": {"electrons_per_atom": 3.9, "centre_eV": -4.46, "lower_mark_eV": -7.4, "upper_mark_eV": -1.2}}, "shares_within_0.3_eV_of_the_valence_band_top_percent": {"Cu 3d": 60, "S 3p": 30, "O 2p": 4, "C 2p": 2, "H 1s": 2, "the rest": 4}, "shares_within_0.3_eV_of_the_conduction_band_bottom_percent": {"C 2p": 78, "S 3p": 5, "H 1s": 2, "the rest": 13}, "shares_of_the_highest_filled_state_percent": {"Cu 3d": 59, "S 3p": 32, "O 2p": 4, "H 1s": 1, "C 2p": 1, "the rest": 4}, "shares_of_the_lowest_empty_state_percent": {"C 2p": 74, "S 3p": 8, "H 1s": 2, "the rest": 15}}, "ground_state": {"method": "r²SCAN+rVV10", "program": "our DFT code", "energy_above_hull_meV_per_atom": 230, "magnetic_order": "none"}, "run_times": {"this_property": ["Our DFT code, r²SCAN+rVV10 single point with density of states (68 atoms, 36 k-points, 270-point k-mesh for the density of states): 2.9 min on 16 vCPUs (AMD EPYC)."]}}